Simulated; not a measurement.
{"material": "Sn(100) on HfO₂(111) (baddeleyite structure)", "family": "metal films on oxides and halides", "design": {"metal": "Sn(100)", "substrate": "HfO2(111)"}, "interface": "Sn(100) on HfO₂(111) (baddeleyite structure)", "metal_structure": "β-tin", "model": "A clean film on a clean face, at 0 K. It is strained to a common cell with at least six of its atoms to a layer, and never to a smaller one or a multiple of that, even where the two lattices match, so it usually meets the face at many different sites. The work of adhesion is the work to part them, or twice the metal's surface energy if that is less. The contact angle follows from it by the Young–Dupré equation.", "method": "r²SCAN+rVV10 with PAW at 450 eV, in the DFT code. The learned potential PET-MAD searched for the face's reconstruction and the film's placing, and DFT relaxed the lowest that it found, with the ceramic's lower half held and the film's outer layers rigid. There is no dipole correction. Each material's crystal and surface energy, and an insulator's band edges, were calculated once beforehand, and aren't among this design's timed runs.", "check_against_measurements": {"summary": "The work of adhesion was compared with published wetting, mostly read at second hand (Harding 1970, Ogino 1973, Li 1992, Gladkikh 2015, and others). Nearly all is of liquid drops, whose works were divided by 0.78, the median ratio of the liquids' measured tensions to the calculated surface energies. On 46 pairs, changes were 0.73 J/m² off, against 0.84 for predicting none, but changes of substrate alone were no better than predicting none, and Fe, Co and Ni on silica came out about 1 J/m² too low. So the least change is supported only for a change of metal. A single contact angle, fitted to all pairs, does better, at 0.60. Pairs that reacted in the laboratory were left out, though some are allowed here, such as Ti on MgO. The angle was not scored, and the height and the barrier are unchecked. Three pairs that were found later, on Y₂O₃ and BaTiO₃, were missed by 0.4 to 0.6 J/m², and leave those figures nearly as they are. Only 16 of the listed crystals were compared, so the rest are unchecked, as are films of Sb, Bi and compounds.", "properties": {"work of adhesion": {"bar": "missed, with an error in a change of 0.73 J/m² where at most 0.45 was allowed, and 73% of signs right where 80% were needed", "least_change_taken_as_resolved": "0.8 J/m²"}}, "failed": {"a work of adhesion's change between two substrates": "an error in a change of 0.68 J/m², against a bar of 0.45 and 0.60 for predicting no change"}}, "work_of_adhesion_J_per_m2": 0.5, "work_to_part_J_per_m2": 0.5, "work_to_part_before_sides_relax_J_per_m2": 0.65, "work_to_part_by_PET_MAD_J_per_m2": 0.15, "given_back_as_sides_relax_J_per_m2": {"film": 0.06, "ceramic": 0.09}, "contact_angle_degrees": 99, "metal_surface_energy_J_per_m2": 0.59, "ceramic_surface_energy_mean_of_both_faces_J_per_m2": 1.7, "first_layer_above_highest_ceramic_atom_angstrom": 2.28, "first_layer_to_nearest_ceramic_atom": {"Sn–O": {"least_angstrom": 2.26, "mean_angstrom": 2.96, "film_atoms": 16, "film_atoms_near_the_least": 3, "near_means_within_angstrom": 0.35}, "Sn–Hf": {"least_angstrom": 3.37, "mean_angstrom": 3.7, "film_atoms": 16, "film_atoms_near_the_least": 9, "near_means_within_angstrom": 0.35}}, "in_the_top_angstrom_of_a_cell_of_the_bare_face": "4 O and 1 Hf", "area_angstrom2": 146.1, "film_principal_strains": [0.011, -0.0242], "angle_as_laid_between_film_shortest_in_plane_bond_and_face_shortest_repeat_degrees": 43.5, "k_mesh": [3, 2, 1], "electron_barrier_with_HSE06_edges_eV": 1.63, "ceramic_HSE06_gap_on_its_mesh_eV": 5.71, "barrier_range_over_the_middle_atoms_eV": 1.01, "barrier_definition": "The bulk's HSE06 conduction edge, lined up on the electrostatic potential at the slab's middle atoms, less the slab's r²SCAN+rVV10 Fermi level. The range is the span of those atoms' line-ups. That span is between single sites of a thin, relaxed slab, and isn't the mean's error. In 173 test designs the innermost atoms alone moved the mean by at most about 0.25 eV.", "bulk_HSE06_and_r2SCAN_edges_seconds_on_16_CPUs": 60, "crystals": ["HfO₂ is indexed in P21/c, with a = 5.092 Å, b = 5.184 Å, c = 5.259 Å, β = 99.3°, as DFT relaxed it."], "structure_relaxed_by_PET_MAD": {"cell_angstrom": [[-10.368, 6.702, 0.0], [-11.432, -6.702, 0.0], [0.0, 0.0, 30.135]], "elements": ["O", "O", "O", "O", "O", "O", "O", "O", "O", "O", "O", "O", "Hf", "Hf", "Hf", "Hf", "Hf", "Hf", "Hf", "Hf", "Hf", "Hf", "Hf", "Hf", "O", "O", "O", "O", "O", "O", "O", "O", "O", "O", "O", "O", "O", "O", "O", "O", "O", "O", "O", "O", "O", "O", "O", "O", "Hf", "Hf", "Hf", "Hf", "Hf", "Hf", "Hf", "Hf", "Hf", "Hf", "Hf", "Hf", "O", "O", "O", "O", "O", "O", "O", "O", "O", "O", "O", "O", "O", "O", "O", "O", "O", "O", "O", "O", "O", "O", "O", "O", "Hf", "Hf", "Hf", "Hf", "Hf", "Hf", "Hf", "Hf", "Hf", "Hf", "Hf", "Hf", "O", "O", "O", "O", "O", "O", "O", "O", "O", "O", "O", "O", "Sn", "Sn", "Sn", "Sn", "Sn", "Sn", "Sn", "Sn", "Sn", "Sn", "Sn", "Sn", "Sn", "Sn", "Sn", "Sn", "Sn", "Sn", "Sn", "Sn", "Sn", "Sn", "Sn", "Sn", "Sn", "Sn", "Sn", "Sn", "Sn", "Sn", "Sn", "Sn", "Sn", "Sn", "Sn", "Sn", "Sn", "Sn", "Sn", "Sn", "Sn", "Sn", "Sn", "Sn", "Sn", "Sn", "Sn", "Sn", "Sn", "Sn", "Sn", "Sn", "Sn", "Sn", "Sn", "Sn", "Sn", "Sn", "Sn", "Sn", "Sn", "Sn", "Sn", "Sn"], "positions_angstrom": [[-11.227, 3.54, 5.5], [-15.392, -3.162, 5.5], [-8.126, -3.162, 5.5], [-15.594, 2.864, 5.762], [-8.328, 2.864, 5.762], [-12.493, -3.838, 5.762], [-3.152, -1.296, 5.832], [-17.686, -1.296, 5.832], [-10.419, -1.296, 5.832], [-6.62, -0.48, 6.024], [-9.721, 6.222, 6.024], [-13.886, -0.48, 6.024], [-11.572, 5.24, 6.432], [-15.737, -1.462, 6.432], [-8.47, -1.462, 6.432], [-4.905, -1.871, 6.506], [-8.006, 4.831, 6.506], [-12.171, -1.871, 6.506], [-10.209, 2.302, 6.684], [-14.374, -4.4, 6.684], [-17.475, 2.302, 6.684], [-14.167, 1.568, 6.77], [-6.9, 1.568, 6.77], [-11.066, -5.134, 6.77], [-8.804, 0.674, 7.08], [-1.537, 0.674, 7.08], [-16.07, 0.674, 7.08], [-12.116, 1.566, 7.152], [-4.849, 1.566, 7.152], [-9.015, -5.136, 7.152], [-9.922, 4.088, 7.614], [-14.088, -2.614, 7.614], [-6.821, -2.614, 7.614], [-14.239, 3.426, 7.744], [-6.973, 3.426, 7.744], [-11.138, -3.276, 7.744], [-4.659, -0.916, 8.302], [-19.192, -0.916, 8.302], [-11.925, -0.916, 8.302], [-12.094, 5.121, 8.471], [-16.26, -1.581, 8.471], [-8.993, -1.581, 8.471], [-14.103, 0.906, 8.705], [-6.836, 0.906, 8.705], [-11.001, -5.796, 8.705], [-10.193, 1.838, 8.887], [-2.926, 1.838, 8.887], [-17.46, 1.838, 8.887], [-12.096, 0.87, 9.251], [-4.829, 0.87, 9.251], [-19.362, 0.87, 9.251], [-8.703, 0.379, 9.336], [-1.436, 0.379, 9.336], [-15.97, 0.379, 9.336], [-13.953, 4.411, 9.484], [-18.118, -2.291, 9.484], [-10.852, -2.291, 9.484], [-10.55, 3.915, 9.613], [-14.71, -2.782, 9.608], [-7.44, -2.785, 9.609], [-12.406, 2.955, 9.978], [-5.14, 2.948, 9.975], [-9.3, -3.757, 9.971], [-5.44, -2.819, 10.18], [-8.535, 3.873, 10.179], [-12.709, -2.809, 10.171], [-3.281, -0.345, 10.361], [-17.816, -0.349, 10.36], [-10.554, -0.346, 10.362], [-10.708, 5.716, 10.54], [-14.898, -0.993, 10.545], [-7.617, -0.992, 10.546], [-8.433, 1.345, 11.13], [-12.551, -5.324, 11.103], [-15.684, 1.366, 11.121], [-12.722, 0.724, 11.246], [-5.412, 0.726, 11.268], [-19.941, 0.723, 11.269], [-10.525, 3.238, 11.745], [-14.69, -3.46, 11.749], [-7.431, -3.471, 11.756], [-13.83, 4.124, 11.804], [-6.554, 4.12, 11.791], [-10.715, -2.597, 11.776], [-15.746, 3.207, 12.118], [-8.486, 3.192, 12.109], [-12.638, -3.498, 12.098], [-12.409, 2.523, 12.19], [-5.163, 2.547, 12.143], [-9.327, -4.162, 12.144], [-7.342, -0.046, 12.328], [-0.075, -0.034, 12.318], [-14.623, -0.035, 12.321], [-3.794, -0.49, 12.373], [-18.325, -0.496, 12.37], [-11.081, -0.469, 12.378], [-5.653, -1.408, 12.777], [-8.736, 5.277, 12.791], [-12.91, -1.425, 12.771], [-1.858, -0.55, 12.992], [-16.395, -0.6, 13.025], [-9.112, -0.647, 13.055], [-14.303, 1.911, 13.112], [-7.009, 1.911, 13.07], [-11.168, -4.78, 13.093], [-11.415, 1.204, 13.374], [-4.105, 1.26, 13.403], [-18.669, 1.214, 13.432], [-18.415, 1.13, 15.622], [-20.996, 2.685, 15.925], [-23.857, -2.455, 15.468], [-23.53, 4.396, 15.81], [-26.422, -0.807, 16.171], [-26.162, 6.117, 16.02], [-29.073, 0.966, 16.067], [-31.643, 2.636, 15.713], [-16.804, 3.635, 15.73], [-19.382, 5.285, 15.572], [-22.586, 0.174, 16.076], [-21.937, 6.934, 16.032], [-25.169, 1.765, 15.416], [-24.585, 8.61, 15.948], [-27.608, 3.538, 15.909], [-30.244, 5.251, 15.989], [-15.25, 2.549, 18.767], [-17.806, 4.2, 18.534], [-20.966, -0.792, 18.76], [-20.367, 5.869, 18.688], [-23.585, 0.913, 18.776], [-23.006, 7.596, 18.813], [-26.122, 2.562, 18.647], [-28.72, 4.223, 18.71], [-27.659, 7.042, 18.776], [-19.854, 2.015, 18.76], [-33.327, 3.667, 18.37], [-22.467, 3.702, 18.651], [-25.472, -1.409, 18.867], [-25.021, 5.379, 18.767], [-28.11, 0.285, 18.823], [-30.756, 2.014, 18.677], [-18.014, 0.823, 21.701], [-20.606, 2.499, 21.701], [-23.73, -2.528, 21.701], [-23.198, 4.174, 21.701], [-26.322, -0.852, 21.701], [-25.79, 5.85, 21.701], [-28.914, 0.823, 21.701], [-31.506, 2.499, 21.701], [-17.1, 3.755, 21.701], [-19.692, 5.431, 21.701], [-22.816, 0.404, 21.701], [-22.284, 7.106, 21.701], [-25.408, 2.08, 21.701], [-24.876, 8.782, 21.701], [-28.0, 3.755, 21.701], [-30.592, 5.431, 21.701], [-15.156, 2.499, 24.635], [-17.748, 4.174, 24.635], [-20.872, -0.852, 24.635], [-20.34, 5.85, 24.635], [-23.464, 0.823, 24.635], [-22.932, 7.525, 24.635], [-26.056, 2.499, 24.635], [-28.648, 4.174, 24.635], [-27.734, 7.106, 24.635], [-19.958, 2.08, 24.635], [-33.45, 3.755, 24.635], [-22.55, 3.755, 24.635], [-25.674, -1.271, 24.635], [-25.142, 5.431, 24.635], [-28.266, 0.404, 24.635], [-30.858, 2.08, 24.635]]}, "structure_relaxed_by_DFT": {"cell_angstrom": [[-10.368, 6.702, 0.0], [-11.432, -6.702, 0.0], [0.0, 0.0, 30.135]], "elements": ["O", "O", "O", "O", "O", "O", "O", "O", "O", "O", "O", "O", "Hf", "Hf", "Hf", "Hf", "Hf", "Hf", "Hf", "Hf", "Hf", "Hf", "Hf", "Hf", "O", "O", "O", "O", "O", "O", "O", "O", "O", "O", "O", "O", "O", "O", "O", "O", "O", "O", "O", "O", "O", "O", "O", "O", "Hf", "Hf", "Hf", "Hf", "Hf", "Hf", "Hf", "Hf", "Hf", "Hf", "Hf", "Hf", "O", "O", "O", "O", "O", "O", "O", "O", "O", "O", "O", "O", "O", "O", "O", "O", "O", "O", "O", "O", "O", "O", "O", "O", "Hf", "Hf", "Hf", "Hf", "Hf", "Hf", "Hf", "Hf", "Hf", "Hf", "Hf", "Hf", "O", "O", "O", "O", "O", "O", "O", "O", "O", "O", "O", "O", "Sn", "Sn", "Sn", "Sn", "Sn", "Sn", "Sn", "Sn", "Sn", "Sn", "Sn", "Sn", "Sn", "Sn", "Sn", "Sn", "Sn", "Sn", "Sn", "Sn", "Sn", "Sn", "Sn", "Sn", "Sn", "Sn", "Sn", "Sn", "Sn", "Sn", "Sn", "Sn", "Sn", "Sn", "Sn", "Sn", "Sn", "Sn", "Sn", "Sn", "Sn", "Sn", "Sn", "Sn", "Sn", "Sn", "Sn", "Sn", "Sn", "Sn", "Sn", "Sn", "Sn", "Sn", "Sn", "Sn", "Sn", "Sn", "Sn", "Sn", "Sn", "Sn", "Sn", "Sn"], "positions_angstrom": [[-11.227, 3.54, 5.5], [-15.392, -3.162, 5.5], [-8.126, -3.162, 5.5], [-15.594, 2.864, 5.762], [-8.328, 2.864, 5.762], [-12.493, -3.838, 5.762], [-3.152, -1.296, 5.832], [-17.686, -1.296, 5.832], [-10.419, -1.296, 5.832], [-6.62, -0.48, 6.024], [-9.721, 6.222, 6.024], [-13.886, -0.48, 6.024], [-11.572, 5.24, 6.432], [-15.737, -1.462, 6.432], [-8.47, -1.462, 6.432], [-4.905, -1.871, 6.506], [-8.006, 4.831, 6.506], [-12.171, -1.871, 6.506], [-10.209, 2.302, 6.684], [-14.374, -4.4, 6.684], [-17.475, 2.302, 6.684], [-14.167, 1.568, 6.77], [-6.9, 1.568, 6.77], [-11.066, -5.134, 6.77], [-8.804, 0.674, 7.08], [-1.537, 0.674, 7.08], [-16.07, 0.674, 7.08], [-12.116, 1.566, 7.152], [-4.849, 1.566, 7.152], [-9.015, -5.136, 7.152], [-9.922, 4.088, 7.614], [-14.088, -2.614, 7.614], [-6.821, -2.614, 7.614], [-14.239, 3.426, 7.744], [-6.973, 3.426, 7.744], [-11.138, -3.276, 7.744], [-4.659, -0.916, 8.302], [-19.192, -0.916, 8.302], [-11.925, -0.916, 8.302], [-12.094, 5.121, 8.471], [-16.26, -1.581, 8.471], [-8.993, -1.581, 8.471], [-14.103, 0.906, 8.705], [-6.836, 0.906, 8.705], [-11.001, -5.796, 8.705], [-10.193, 1.838, 8.887], [-2.926, 1.838, 8.887], [-17.46, 1.838, 8.887], [-12.096, 0.87, 9.251], [-4.829, 0.87, 9.251], [-19.362, 0.87, 9.251], [-8.703, 0.379, 9.336], [-1.436, 0.379, 9.336], [-15.97, 0.379, 9.336], [-13.953, 4.411, 9.484], [-18.118, -2.291, 9.484], [-10.852, -2.291, 9.484], [-10.539, 3.907, 9.638], [-14.706, -2.783, 9.625], [-7.433, -2.792, 9.629], [-12.417, 2.956, 9.96], [-5.148, 2.952, 9.956], [-9.314, -3.758, 9.955], [-5.44, -2.818, 10.153], [-8.533, 3.874, 10.16], [-12.704, -2.808, 10.146], [-3.283, -0.343, 10.344], [-17.821, -0.346, 10.343], [-10.556, -0.347, 10.342], [-10.709, 5.714, 10.525], [-14.893, -0.988, 10.522], [-7.621, -0.993, 10.526], [-8.43, 1.346, 11.107], [-12.535, -5.314, 11.067], [-15.674, 1.374, 11.085], [-12.707, 0.72, 11.224], [-5.404, 0.729, 11.239], [-19.94, 0.722, 11.239], [-10.523, 3.192, 11.696], [-14.678, -3.468, 11.695], [-7.427, -3.503, 11.7], [-13.845, 4.116, 11.775], [-6.566, 4.117, 11.769], [-10.727, -2.603, 11.755], [-15.744, 3.202, 12.126], [-8.483, 3.173, 12.141], [-12.635, -3.511, 12.086], [-12.412, 2.543, 12.207], [-5.158, 2.551, 12.136], [-9.322, -4.174, 12.143], [-7.33, -0.05, 12.312], [-0.066, -0.044, 12.317], [-14.622, -0.031, 12.308], [-3.807, -0.487, 12.372], [-18.343, -0.506, 12.353], [-11.118, -0.483, 12.348], [-5.69, -1.404, 12.695], [-8.77, 5.275, 12.743], [-12.942, -1.43, 12.724], [-1.86, -0.546, 12.91], [-16.4, -0.599, 12.957], [-9.125, -0.657, 12.996], [-14.314, 1.899, 13.077], [-6.971, 1.892, 13.016], [-11.172, -4.788, 13.059], [-11.458, 1.164, 13.358], [-4.065, 1.282, 13.341], [-18.681, 1.2, 13.389], [-18.333, 1.074, 15.636], [-20.968, 2.624, 15.835], [-23.636, -2.645, 15.246], [-23.457, 4.426, 15.657], [-26.18, -1.009, 15.805], [-26.084, 6.102, 15.868], [-28.821, 0.806, 15.854], [-31.336, 2.492, 15.271], [-16.789, 3.592, 15.451], [-19.321, 5.245, 15.321], [-22.477, 0.062, 15.899], [-21.803, 6.967, 15.908], [-25.051, 1.722, 15.4], [-24.484, 8.582, 15.947], [-27.526, 3.494, 15.741], [-30.146, 5.183, 15.88], [-15.273, 2.585, 18.647], [-17.816, 4.206, 18.25], [-20.996, -0.798, 18.592], [-20.346, 5.894, 18.537], [-23.581, 0.907, 18.57], [-23.041, 7.619, 18.656], [-26.143, 2.519, 18.456], [-28.725, 4.223, 18.51], [-27.49, 6.95, 18.607], [-19.709, 1.908, 18.604], [-33.363, 3.684, 18.238], [-22.306, 3.638, 18.479], [-25.528, -1.364, 18.599], [-24.876, 5.249, 18.537], [-28.136, 0.275, 18.646], [-30.76, 2.032, 18.322], [-17.953, 0.782, 21.488], [-20.545, 2.457, 21.488], [-23.669, -2.569, 21.488], [-23.137, 4.133, 21.488], [-26.261, -0.894, 21.488], [-25.729, 5.808, 21.488], [-28.853, 0.782, 21.488], [-31.445, 2.457, 21.488], [-17.039, 3.714, 21.488], [-19.631, 5.39, 21.488], [-22.755, 0.363, 21.488], [-22.223, 7.065, 21.488], [-25.347, 2.038, 21.488], [-24.815, 8.74, 21.488], [-27.939, 3.714, 21.488], [-30.531, 5.39, 21.488], [-15.095, 2.457, 24.422], [-17.687, 4.133, 24.422], [-20.811, -0.894, 24.422], [-20.279, 5.808, 24.422], [-23.403, 0.782, 24.422], [-22.871, 7.484, 24.422], [-25.995, 2.457, 24.422], [-28.587, 4.133, 24.422], [-27.673, 7.065, 24.422], [-19.897, 2.039, 24.422], [-33.389, 3.714, 24.422], [-22.489, 3.714, 24.422], [-25.613, -1.312, 24.422], [-25.081, 5.39, 24.422], [-28.205, 0.363, 24.422], [-30.797, 2.039, 24.422]]}, "run_times": ["search of a film's placings with PET-MAD (172 atoms): 189 s on 16 vCPUs (AMD EPYC).", "r²SCAN+rVV10 relaxation of a slab, 5 runs (64 to 172 atoms): 139 to 2,214 s each on 16 vCPUs (AMD EPYC).", "r²SCAN+rVV10 levels of a slab (172 atoms): 340 s on 16 vCPUs (Intel Xeon)."]}